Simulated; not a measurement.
{"formula": "CaRu6P4", "space_group": "P-6m2", "property": "plasma frequency and Fermi velocity", "method": {"name": "r²SCAN", "program": "The DFT code and BoltzTraP2 26.3.1", "known_error": "In our tests on 28 metals, its plasma frequencies missed the measured ones by 13% in the median and were mostly too high, most of all in the magnets Fe and FeSn, at 1.7 and 2.6 times the measured."}, "notes": ["BoltzTraP2 interpolated the bands from 140 irreducible k-points. The sums over the Fermi surface are at 300 K, without spin–orbit coupling. The plasma frequency is Drude's, unscreened. All electrons are taken to have one mean free path λ, which isn't calculated. Correlations that make electrons heavier are left out."], "structure": {"cell": {"a": 6.951, "c": 3.659}, "sites": [["Ca", "1a", 0, 0, 0], ["Ru", "3j", 0.5369, 0.4631, 0], ["Ru", "3k", 0.2006, 0.7994, 0.5], ["P", "1c", "1/3", "2/3", 0], ["P", "3k", 0.812, 0.188, 0.5]], "relaxed_in": "r²SCAN", "starting_structure": "a calculated one, made by putting other elements into a structure from the Materials Project or the Crystallography Open Database and relaxing it with the learned potential PET-OMat"}, "values": {"plasma_frequency_eV": 3.27, "rms_fermi_velocity_1e5_m_per_s": 3.82, "resistivity_times_mean_free_path_1e-16_ohm_m2": 18.7, "lowest_plasma_frequency_eV": 2.76, "highest_plasma_frequency_eV": 4.11, "resistivity_times_mean_free_path_along_best_axis_1e-16_ohm_m2": 11.4, "resistivity_times_mean_free_path_along_worst_axis_1e-16_ohm_m2": 27.5}, "ground_state": {"method": "r²SCAN", "program": "dft", "energy_above_hull_meV_per_atom": 22, "magnetic_order": "none"}, "notes_on_the_results": {"notes": ["The plasma frequency is 2.76 eV in the ab plane and 4.11 along c, with a root mean square of 3.27. On their own k-mesh, these sums have 0.39 states per eV and atom at the Fermi level.", "The resistivity times λ is 27.5 × 10⁻¹⁶ Ω m² in the ab plane and 11.4 along c, with a harmonic mean of 18.7."]}, "run_times": {"this_property": ["r²SCAN single point with band energies (11 atoms, 396 k-points, bands at 56 k-points): 20 s on 4 vCPUs (AMD EPYC).", "r²SCAN single point with band energies, 2 runs (11 atoms, 396 k-points): 14 s (bands at 140 k-points) and 28 s (bands at 320 k-points) on 16 vCPUs (AMD EPYC).", "BoltzTraP2, band interpolation and Boltzmann transport, 2 runs (11 atoms, 6 bands): 3 s (56 irreducible k-points) and 3 s (140 irreducible k-points) on 4 vCPUs (Intel Xeon).", "Together these used 13 vCPU-minutes."]}}